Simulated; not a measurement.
{"formula": "C4H9Br2NO2Pb2", "space_group": "P-1", "property": "spin–orbit splittings at the band edges", "method": {"name": "r²SCAN with spin–orbit coupling", "program": "dft", "known_error": "In our tests on 11 semiconductors with no atom heavier than tellurium, r²SCAN's split-off energies were typically 5% under the measured ones (in Carrier and Wei, arXiv:cond-mat/0403409), while its gaps are usually too narrow, and its spin splittings have had only one test against measurement (Sakano et al., arXiv:1205.3005)."}, "notes": ["The bands, and so the gap, were made self-consistent with spin–orbit coupling, with no atom moved.", "The crystal has an inversion, which with time reversal keeps every level twofold, so no band's spins are split.", "Coordinates of k are in the reciprocal axes of the conventional cell.", "The remaining notes are on the crystal's structure and ground state.", "The gap in r²SCAN+rVV10 is typically 20 to 30% too narrow, by our tests.", "With spin–orbit coupling a gap in r²SCAN+rVV10 is usually too narrow, so it needn't be nearer the real one than the gap without."], "caution": "The crystal's structure or ground state is in some doubt; see the notes after the results.", "structure": {"cell": {"a": 9.224, "b": 9.307, "c": 12.993, "alpha": 87.01, "beta": 69.67, "gamma": 81.32}, "sites": [["N", "2i", 0.2133, 0.1693, 0.3948], ["N", "2i", 0.2674, 0.7185, 0.0444], ["H", "2i", 0.0074, 0.6108, 0.0222], ["H", "2i", 0.0365, 0.1092, 0.3496], ["H", "2i", 0.0498, 0.6627, 0.7186], ["H", "2i", 0.0579, 0.444, 0.8393], ["H", "2i", 0.1095, 0.4169, 0.2863], ["H", "2i", 0.0954, 0.7423, 0.8991], ["H", "2i", 0.1706, 0.6133, 0.1905], ["H", "2i", 0.1948, 0.1617, 0.2374], ["H", "2i", 0.2161, 0.0659, 0.4242], ["H", "2i", 0.2302, 0.4974, 0.074], ["H", "2i", 0.2534, 0.7923, 0.7878], ["H", "2i", 0.3407, 0.5939, 0.8979], ["H", "2i", 0.3444, 0.3988, 0.2567], ["H", "2i", 0.3632, 0.7167, 0.0668], ["H", "2i", 0.4317, 0.1407, 0.266], ["H", "2i", 0.4287, 0.7523, 0.8919], ["H", "2i", 0.4368, 0.1566, 0.4004], ["H", "2i", 0.5043, 0.3773, 0.303], ["Pb", "2i", 0.0939, 0.3299, 0.5565], ["Pb", "2i", 0.1001, 0.9551, 0.1089], ["Pb", "2i", 0.3153, 0.1249, 0.8059], ["Pb", "2i", 0.3203, 0.6517, 0.4885], ["C", "2i", 0.0091, 0.633, 0.1038], ["C", "2i", 0.0302, 0.3385, 0.3274], ["C", "2i", 0.12, 0.1869, 0.3226], ["C", "2i", 0.1746, 0.6065, 0.1058], ["C", "2i", 0.2015, 0.7939, 0.8778], ["C", "2i", 0.3184, 0.7078, 0.9242], ["C", "2i", 0.3747, 0.1988, 0.3446], ["C", "2i", 0.3821, 0.3604, 0.3262], ["O", "2i", 0.0543, 0.616, 0.5628], ["O", "2i", 0.0589, 0.2224, 0.8649], ["O", "2i", 0.1607, 0.9399, 0.9164], ["O", "2i", 0.2885, 0.4386, 0.4221], ["Br", "2i", 0.2369, 0.992, 0.6213], ["Br", "2i", 0.2615, 0.8121, 0.3085], ["Br", "2i", 0.3398, 0.2155, 0.009], ["Br", "2i", 0.3368, 0.4176, 0.6786]], "relaxed_in": "r²SCAN+rVV10", "starting_structure": "a measured one from the Crystallography Open Database"}, "values": {"r²SCAN_gap_without_the_coupling_eV": 3.48, "r²SCAN_gap_with_the_coupling_eV": 3.07, "valence_top_at": "zone-boundary point k = (0.5, 0, 0)", "conduction_bottom_at": "zone-boundary point k = (0.5, 0, 0.5)", "valence_spin_splitting_meV": 0, "valence_spin_splitting_coefficient_α_eV_Å": 0, "conduction_spin_splitting_meV": 0, "conduction_spin_splitting_coefficient_α_eV_Å": 0}, "ground_state": {"method": "r²SCAN+rVV10", "program": "dft", "energy_above_hull_meV_per_atom": 130, "magnetic_order": "none"}, "notes_on_the_results": {"notes": ["Without the coupling, neither edge is a threefold level that lies clear of the other bands, so no split-off energy is given.", "The remaining notes are on the crystal's structure and ground state.", "The ground state's band edges weren't searched for again with spin–orbit coupling, so its gap with that may be too wide."]}, "run_times": {"this_property": ["r²SCAN single point, 2 runs (80 atoms): 14 s (12 k-points) and 32 s (48 k-points) on 16 vCPUs (AMD EPYC).", "r²SCAN single point with band energies, 3 runs (80 atoms, 12 k-points): from 35 s (bands at 30 k-points) to 52 s (bands at 82 k-points) on 16 vCPUs (AMD EPYC), summing to 2.0 min.", "r²SCAN+SOC single point with band energies (80 atoms, 12 k-points, with a search for the band edges over many further k-points): 57 s on 16 vCPUs (AMD EPYC).", "Together these used 60 vCPU-minutes."]}}